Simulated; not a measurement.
{"material": "CoGa on InGaP₂(001)", "family": "semiconductors under one contact", "design": {"semiconductor": "InGaP2", "face": "(001)", "contact": "CoGa"}, "name": "CoGa on InGaP₂(001)", "semiconductor": "InGaP2", "semiconductor_face": "(001)", "contact": "CoGa", "contact_structure": "CsCl type", "contact_space_group": "Pm-3m", "spin": "parallel moments", "terminating_element": null, "segregated_element": null, "method": "Periodic cells of alternating semiconductor and contact, each with two interfaces and its own orientation of the contact, which takes the strain. The learned potential PET-MAD chose each cell's endings and arrangement. Our DFT code then relaxed all but the semiconductor's middle in r²SCAN (PAW, 480 eV). A barrier joins r²SCAN's Fermi level to the bulk's HSE06 band edges through the electrostatic potential in that middle, with spin–orbit coupling in the valence edge. It and the interface energy are means of the cell's two interfaces. The interface energy is against the bulk semiconductor and the strained contact, whose strain energy is the learned potential's, at the chemical potentials given, which are in the middle of any range that is left free, and against the pure element for any added atoms. That with no reservoir has each cell at the potentials that favour it least, of those that the two crystals allow with the difference between the two mixed elements held as given. A relaxation has settled once its forces are under 0.12 eV/Å and the next step promises under 0.03 eV, or once they are under 0.35 eV/Å and two steps have gained under 0.03 eV.", "check_against_measurements": {"summary": "The calculated electron barriers were compared with 84 published values, for cleanly laid metals and a few silicides on 16 semiconductors, and their difference between two semiconductors under one contact was 0.42 eV off (root mean square), or 0.38 eV without two partly finished cases. Diamond, SiC, GaN and ZnO were then set aside, as their barriers had been 0.6 to 1.2 eV off in separate checks of changing the contact, and on the other eleven it was 0.30 eV off, against 0.58 eV for predicting none, with barriers that were 0.16 eV too low on average, and nearly 0.4 eV on ZnS, ZnTe and CdTe. The difference between two contacts on one III–V crystal was worse than predicting none, and so was that between two nitrides or other such compounds on Si or Ge. On Ge, counting a later comparison, six of the seven contacts that were calculated under 0.35 eV measure 0.49 to 0.60. The ordered alloys, InAs, GaSb, AlSb, AlP, BP, BAs, BeTe, CdSe, the polar faces of CdS, compound contacts on any of these but Si and Ge, hole barriers, interface energies and the effect of changing the face are unchecked.", "properties": {"electron barrier": {"bar": "missed, with an error in a change of 0.42 eV, against a bar of 0.40 and 1.50 for predicting no change, once two partly finished cases are counted", "least_change_taken_as_resolved": "0.45 eV"}}, "failed": {"a barrier's change between two contacts on one III–V crystal": "an error in a change of 0.22 eV, against a bar of 0.40 and 0.17 for predicting no change", "a barrier's change between two nitrides or other such compounds on Si or Ge": "an error in a change of 0.36 eV, against a bar of 0.40 and 0.26 for predicting no change"}}, "notes": ["every interface is clean and at 0 K; the search lets the outer 3 to 4 Å of each crystal mix, which for a reactive metal can take up most or all of the contact, as that may be only 11 Å thick", "the search is short and can miss the lowest arrangement, and the barriers have no image lowering or band bending", "the k-mesh is shifted to leave out the zone's centre, so states at a band's very edge aren't sampled; a negative barrier means that the Fermi level lies in the band, and its size is rough", "VASP supplied the band edges' small steps from the k-mesh to the true extrema, and the spin–orbit shift", "the two mixed elements' chemical potentials differ as the energies of formation of InP and GaP do, or as nearly as the contact allows", "the learned potential has no spin; in r²SCAN the moments were set parallel and no other order was tried, though the real crystal may be antiferromagnetic or nonmagnetic", "InGaP₂ is an ordered crystal, which stands for the alloy with equal parts"], "caution": "Some of these results are doubtful; see the notes after them.", "electron_barrier_eV": 0.81, "hole_barrier_eV": 0.92, "hse06_band_gap_eV": 1.73, "interface_energy_J_per_m2": 0.75, "interface_energy_with_no_reservoir_J_per_m2": 0.77, "values_are": "means over the cells", "cells_without_a_result": 0, "barrier_standard_error_eV": 0.15, "barrier_standard_error_is": "from these cells' scatter", "chemical_potentials_against_the_elements_eV": {"In": -0.04, "Ga": -0.33, "P": -0.66, "Co": -0.04}, "cells": [{"contact_face": "(100)", "contact_strains_percent": [-0.8, -0.8], "area_angstrom2": 64.1, "formula": "Co40Ga48In16P36", "electron_barrier_eV": 0.52, "hole_barrier_eV": 1.21, "interface_energy_J_per_m2": 0.78, "rough_electron_barriers_at_the_semiconductors_upper_and_lower_faces_from_the_field_in_its_middle_eV": [0.6, 0.44], "k_mesh": [4, 4, 1], "largest_force_eV_per_angstrom": 0.042, "relaxation_settled": true, "thickest_mixed_layer_angstrom": 0.0, "contact_atoms": 72, "contact_atoms_over_3.6_angstrom_from_the_semiconductors": 48, "structure_from_the_learned_potential": {"lattice_angstrom": [[8.004, 0.0, 0.0], [0.0, 8.004, 0.0], [0.013, 3.985, 36.823]], "species": ["Co", "Co", "Co", "Co", "Co", "Co", "Co", "Co", "Ga", "Ga", "Ga", "Ga", "Ga", "Ga", "Ga", "Ga", "Co", "Co", "Co", "Co", "Co", "Co", "Co", "Co", "P", "P", "P", "P", "In", "In", "In", "In", "P", "P", "P", "P", "Ga", "Ga", "Ga", "Ga", "P", "P", "P", "P", "In", "In", "In", "In", "P", "P", "P", "P", "Ga", "Ga", "Ga", "Ga", "P", "P", "P", "P", "In", "In", "In", "In", "P", "P", "P", "P", "Ga", "Ga", "Ga", "Ga", "P", "P", "P", "P", "In", "In", "In", "In", "P", "P", "P", "P", "Ga", "Ga", "Ga", "Ga", "P", "P", "P", "P", "Co", "Co", "Co", "Co", "Co", "Co", "Co", "Co", "Ga", "Ga", "Ga", "Ga", "Ga", "Ga", "Ga", "Ga", "Co", "Co", "Co", "Co", "Co", "Co", "Co", "Co", "Ga", "Ga", "Ga", "Ga", "Ga", "Ga", "Ga", "Ga", "Co", "Co", "Co", "Co", "Co", "Co", "Co", "Co", "Ga", "Ga", "Ga", "Ga", "Ga", "Ga", "Ga", "Ga"], "cartesian_positions_angstrom": [[7.99, 4.002, -15.571], [3.988, 4.002, -15.571], [3.988, 0.0, -15.571], [7.99, 0.0, -15.571], [1.988, 2.002, -15.558], [5.99, 6.004, -15.558], [1.988, 6.004, -15.558], [5.99, 2.002, -15.558], [1.987, 0.001, -14.182], [5.989, 4.003, -14.182], [1.987, 4.003, -14.182], [5.989, 0.001, -14.182], [3.989, 2.004, -14.033], [7.992, 2.004, -14.033], [7.991, 6.006, -14.033], [3.989, 6.006, -14.033], [7.992, 0.004, -12.644], [7.992, 4.006, -12.644], [3.99, 4.006, -12.644], [3.99, 0.004, -12.644], [1.99, 6.005, -12.574], [5.992, 2.002, -12.574], [1.99, 2.002, -12.574], [5.992, 6.005, -12.574], [1.985, 8.006, -11.574], [1.985, 4.004, -11.574], [5.987, 4.004, -11.574], [5.987, 8.007, -11.574], [2.009, 2.006, -9.864], [6.011, 6.008, -9.863], [2.009, 6.008, -9.863], [6.011, 2.006, -9.864], [0.006, 2.007, -8.335], [4.008, 2.007, -8.335], [0.006, 6.009, -8.335], [4.008, 6.009, -8.335], [0.003, 0.006, -7.021], [0.003, 4.008, -7.021], [4.005, 8.01, -7.021], [4.005, 4.008, -7.021], [6.006, -0.0, -5.728], [6.006, 4.002, -5.728], [2.005, 8.004, -5.728], [2.005, 4.002, -5.728], [6.003, 6.003, -4.164], [6.003, 2.001, -4.164], [2.001, 6.003, -4.164], [2.001, 2.001, -4.164], [8.004, 6.003, -2.616], [0.0, 2.001, -2.616], [4.002, 6.003, -2.616], [4.002, 2.001, -2.616], [0.0, 0.0, -1.308], [0.0, 4.002, -1.308], [4.002, 8.004, -1.308], [4.002, 4.002, -1.308], [6.003, 0.0, 0.0], [6.003, 4.002, 0.0], [2.001, 8.004, 0.0], [2.001, 4.002, 0.0], [6.003, 6.003, 1.549], [6.003, 2.001, 1.549], [2.001, 6.003, 1.549], [2.001, 2.001, 1.549], [8.004, 6.003, 3.098], [0.0, 2.001, 3.098], [4.002, 6.003, 3.098], [4.002, 2.001, 3.098], [0.0, 0.0, 4.406], [0.0, 4.002, 4.406], [4.002, 8.004, 4.406], [4.002, 4.002, 4.406], [6.004, -0.006, 5.716], [6.004, 3.997, 5.716], [2.001, 7.999, 5.716], [2.001, 3.997, 5.716], [6.0, 5.999, 7.26], [6.0, 1.997, 7.26], [1.998, 1.997, 7.26], [1.998, 5.999, 7.26], [3.999, 1.988, 8.812], [8.001, 5.99, 8.812], [3.999, 5.99, 8.812], [8.001, 1.988, 8.812], [0.0, 3.99, 10.089], [4.002, 7.992, 10.089], [4.002, 3.99, 10.089], [0.0, 7.992, 10.089], [1.998, 3.979, 11.536], [6.0, 7.981, 11.536], [6.0, 3.979, 11.536], [1.998, 7.981, 11.536], [3.999, 3.983, 12.575], [8.001, 7.985, 12.575], [3.999, 7.985, 12.575], [8.001, 3.983, 12.575], [6.0, 1.98, 12.63], [6.0, 5.982, 12.63], [1.998, 5.982, 12.63], [1.998, 1.98, 12.63], [3.999, 5.984, 14.019], [8.001, 5.984, 14.019], [3.999, 1.982, 14.019], [8.001, 1.982, 14.019], [1.998, 7.985, 14.166], [6.0, 3.982, 14.166], [6.0, 7.985, 14.166], [1.998, 3.982, 14.166], [-0.002, 7.985, 15.54], [-0.002, 3.983, 15.54], [4.0, 3.983, 15.54], [4.0, 7.985, 15.54], [6.002, 5.984, 15.556], [2.0, 1.982, 15.556], [6.002, 1.982, 15.556], [2.0, 5.984, 15.556], [-0.001, 1.984, 16.963], [6.001, 7.987, 16.981], [-0.001, 5.986, 16.963], [6.001, 3.984, 16.981], [4.001, 1.984, 16.963], [1.999, 7.987, 16.981], [4.001, 5.986, 16.963], [1.999, 3.984, 16.981], [6.002, 1.983, 18.404], [4.001, 7.986, 18.401], [6.002, 5.986, 18.404], [4.001, 3.984, 18.401], [2.0, 1.983, 18.404], [-0.001, 7.986, 18.401], [2.0, 5.986, 18.404], [-0.001, 3.984, 18.401], [-0.001, 1.985, 19.844], [6.002, 7.988, 19.827], [-0.001, 5.987, 19.844], [6.002, 3.986, 19.827], [4.001, 1.985, 19.844], [2.0, 7.988, 19.827], [4.001, 5.987, 19.844], [2.0, 3.986, 19.827]]}, "structure_relaxed_in_r2scan": {"lattice_angstrom": [[8.004, 0.0, 0.0], [0.0, 8.004, 0.0], [0.013, 3.987, 36.816]], "species": ["Co", "Co", "Co", "Co", "Co", "Co", "Co", "Co", "Ga", "Ga", "Ga", "Ga", "Ga", "Ga", "Ga", "Ga", "Co", "Co", "Co", "Co", "Co", "Co", "Co", "Co", "P", "P", "P", "P", "In", "In", "In", "In", "P", "P", "P", "P", "Ga", "Ga", "Ga", "Ga", "P", "P", "P", "P", "In", "In", "In", "In", "P", "P", "P", "P", "Ga", "Ga", "Ga", "Ga", "P", "P", "P", "P", "In", "In", "In", "In", "P", "P", "P", "P", "Ga", "Ga", "Ga", "Ga", "P", "P", "P", "P", "In", "In", "In", "In", "P", "P", "P", "P", "Ga", "Ga", "Ga", "Ga", "P", "P", "P", "P", "Co", "Co", "Co", "Co", "Co", "Co", "Co", "Co", "Ga", "Ga", "Ga", "Ga", "Ga", "Ga", "Ga", "Ga", "Co", "Co", "Co", "Co", "Co", "Co", "Co", "Co", "Ga", "Ga", "Ga", "Ga", "Ga", "Ga", "Ga", "Ga", "Co", "Co", "Co", "Co", "Co", "Co", "Co", "Co", "Ga", "Ga", "Ga", "Ga", "Ga", "Ga", "Ga", "Ga"], "cartesian_positions_angstrom": [[7.991, 3.999, -15.555], [3.989, 3.999, -15.555], [3.989, -0.003, -15.555], [7.991, -0.003, -15.555], [1.988, 1.998, -15.559], [5.99, 6.0, -15.559], [1.988, 6.0, -15.559], [5.99, 1.998, -15.559], [1.988, -0.003, -14.183], [5.99, 3.999, -14.183], [1.988, 3.999, -14.183], [5.99, -0.003, -14.183], [3.989, 1.998, -14.026], [7.991, 1.998, -14.026], [7.991, 6.0, -14.026], [3.989, 6.0, -14.026], [7.99, -0.003, -12.651], [7.99, 3.999, -12.651], [3.988, 3.999, -12.651], [3.988, -0.003, -12.651], [1.988, 6.0, -12.574], [5.99, 1.998, -12.574], [1.988, 1.998, -12.574], [5.99, 6.0, -12.574], [1.986, 8.001, -11.602], [1.986, 3.999, -11.602], [5.988, 3.999, -11.602], [5.989, 8.001, -11.602], [2.002, 1.998, -9.893], [6.004, 6.0, -9.893], [2.002, 6.0, -9.893], [6.004, 1.998, -9.893], [0.0, 2.0, -8.346], [4.002, 2.0, -8.346], [0.0, 6.002, -8.346], [4.002, 6.002, -8.346], [0.0, -0.001, -7.033], [0.0, 4.001, -7.033], [4.002, 8.003, -7.033], [4.002, 4.001, -7.033], [6.003, 0.0, -5.72], [6.003, 4.002, -5.72], [2.001, 8.004, -5.72], [2.001, 4.002, -5.72], [6.003, 6.003, -4.164], [6.003, 2.001, -4.164], [2.001, 6.003, -4.164], [2.001, 2.001, -4.164], [8.004, 6.003, -2.616], [0.0, 2.001, -2.616], [4.002, 6.003, -2.616], [4.002, 2.001, -2.616], [0.0, 0.0, -1.308], [0.0, 4.002, -1.308], [4.002, 8.004, -1.308], [4.002, 4.002, -1.308], [6.003, 0.0, 0.0], [6.003, 4.002, 0.0], [2.001, 8.004, 0.0], [2.001, 4.002, 0.0], [6.003, 6.003, 1.549], [6.003, 2.001, 1.549], [2.001, 6.003, 1.549], [2.001, 2.001, 1.549], [8.004, 6.003, 3.098], [0.0, 2.001, 3.098], [4.002, 6.003, 3.098], [4.002, 2.001, 3.098], [0.0, 0.0, 4.406], [0.0, 4.002, 4.406], [4.002, 8.004, 4.406], [4.002, 4.002, 4.406], [6.003, -0.005, 5.716], [6.003, 3.997, 5.716], [2.001, 7.999, 5.716], [2.001, 3.997, 5.716], [6.002, 5.997, 7.272], [6.002, 1.995, 7.272], [2.0, 1.995, 7.272], [2.0, 5.997, 7.272], [4.001, 1.991, 8.825], [8.003, 5.993, 8.825], [4.001, 5.993, 8.825], [8.003, 1.991, 8.825], [-0.0, 3.992, 10.114], [4.002, 7.994, 10.114], [4.002, 3.992, 10.114], [-0.0, 7.994, 10.114], [2.001, 3.984, 11.558], [6.003, 7.986, 11.558], [6.003, 3.984, 11.558], [2.001, 7.986, 11.558], [4.001, 3.986, 12.571], [8.004, 7.988, 12.571], [4.001, 7.988, 12.571], [8.004, 3.986, 12.571], [6.002, 1.984, 12.622], [6.002, 5.986, 12.622], [2.0, 5.986, 12.622], [2.0, 1.984, 12.622], [4.001, 5.986, 14.009], [8.003, 5.986, 14.009], [4.001, 1.984, 14.009], [8.003, 1.984, 14.009], [2.0, 7.987, 14.156], [6.002, 3.984, 14.156], [6.002, 7.987, 14.156], [2.0, 3.984, 14.156], [-0.001, 7.987, 15.542], [-0.001, 3.985, 15.542], [4.001, 3.985, 15.542], [4.001, 7.987, 15.542], [6.002, 5.985, 15.534], [2.0, 1.983, 15.534], [6.002, 1.983, 15.534], [2.0, 5.985, 15.534], [-0.001, 1.983, 16.97], [6.002, 7.986, 16.988], [-0.001, 5.985, 16.97], [6.002, 3.984, 16.988], [4.001, 1.983, 16.97], [2.0, 7.986, 16.988], [4.001, 5.985, 16.97], [2.0, 3.984, 16.988], [6.002, 1.983, 18.396], [4.001, 7.986, 18.407], [6.002, 5.985, 18.396], [4.001, 3.984, 18.407], [2.001, 1.983, 18.396], [-0.001, 7.986, 18.407], [2.001, 5.985, 18.396], [-0.001, 3.984, 18.407], [-0.0, 1.983, 19.833], [6.002, 7.986, 19.813], [-0.0, 5.985, 19.833], [6.002, 3.984, 19.813], [4.002, 1.983, 19.833], [2.0, 7.986, 19.813], [4.002, 5.985, 19.833], [2.0, 3.984, 19.813]]}}, {"contact_face": "(110)", "contact_strains_percent": [-0.8, -6.4], "area_angstrom2": 64.1, "formula": "Co42Ga58In16P32", "electron_barrier_eV": 0.96, "hole_barrier_eV": 0.77, "interface_energy_J_per_m2": 0.49, "rough_electron_barriers_at_the_semiconductors_upper_and_lower_faces_from_the_field_in_its_middle_eV": [0.89, 1.04], "k_mesh": [4, 4, 1], "largest_force_eV_per_angstrom": 0.117, "relaxation_settled": true, "thickest_mixed_layer_angstrom": 0.0, "contact_atoms": 84, "contact_atoms_over_3.6_angstrom_from_the_semiconductors": 62, "structure_from_the_learned_potential": {"lattice_angstrom": [[8.004, 0.0, 0.0], [0.0, 8.004, 0.0], [-3.951, -2.021, 38.048]], "species": ["Ga", "Ga", "Ga", "Ga", "Ga", "Ga", "Co", "Co", "Co", "Co", "Co", "Co", "Co", "Co", "Co", "Co", "Ga", "Ga", "Ga", "Ga", "Co", "Co", "Ga", "Ga", "In", "In", "In", "In", "P", "P", "P", "P", "Ga", "Ga", "Ga", "Ga", "P", "P", "P", "P", "In", "In", "In", "In", "P", "P", "P", "P", "Ga", "Ga", "Ga", "Ga", "P", "P", "P", "P", "In", "In", "In", "In", "P", "P", "P", "P", "Ga", "Ga", "Ga", "Ga", "P", "P", "P", "P", "In", "In", "In", "In", "P", "P", "P", "P", "Ga", "Ga", "Ga", "Ga", "P", "P", "P", "P", "Co", "Co", "Ga", "Ga", "Ga", "Ga", "Ga", "Ga", "Co", "Co", "Co", "Co", "Co", "Co", "Co", "Co", "Co", "Co", "Ga", "Ga", "Ga", "Ga", "Ga", "Ga", "Co", "Co", "Co", "Co", "Co", "Co", "Ga", "Ga", "Ga", "Ga", "Ga", "Ga", "Co", "Co", "Co", "Co", "Co", "Co", "Ga", "Ga", "Ga", "Ga", "Ga", "Ga", "Co", "Co", "Co", "Co", "Co", "Co", "Ga", "Ga", "Ga", "Ga", "Ga", "Ga"], "cartesian_positions_angstrom": [[5.996, 0.008, -14.289], [1.994, 0.008, -14.289], [1.995, 2.687, -14.243], [5.997, 2.687, -14.243], [1.995, 5.332, -14.243], [5.997, 5.332, -14.243], [3.996, 6.68, -14.306], [-0.006, 6.68, -14.306], [3.996, 1.338, -14.305], [-0.006, 1.338, -14.305], [3.996, 4.009, -14.295], [-0.006, 4.009, -14.295], [6.006, 1.322, -12.288], [2.004, 1.322, -12.288], [6.006, 6.699, -12.289], [2.005, 6.699, -12.289], [4.004, 5.358, -12.168], [0.002, 5.358, -12.168], [4.004, 2.666, -12.167], [0.002, 2.666, -12.167], [2.003, 4.011, -12.071], [6.005, 4.011, -12.071], [0.003, 0.01, -11.959], [4.005, 0.01, -11.959], [6.005, 5.738, -9.916], [2.001, 2.278, -9.917], [6.003, 2.278, -9.917], [2.002, 5.738, -9.916], [4.002, 2.046, -8.338], [0.002, 5.967, -8.337], [0.0, 2.047, -8.338], [4.004, 5.967, -8.337], [0.003, 0.005, -7.065], [0.002, 4.007, -6.988], [4.005, 8.009, -7.065], [4.004, 4.007, -6.988], [6.006, 0.0, -5.737], [6.006, 4.002, -5.697], [2.005, 8.004, -5.737], [2.004, 4.002, -5.697], [6.003, 6.003, -4.164], [6.003, 2.001, -4.164], [2.001, 6.003, -4.164], [2.001, 2.001, -4.164], [8.004, 6.003, -2.616], [0.0, 2.001, -2.616], [4.002, 6.003, -2.616], [4.002, 2.001, -2.616], [0.0, 0.0, -1.308], [0.0, 4.002, -1.308], [4.002, 8.004, -1.308], [4.002, 4.002, -1.308], [6.003, 0.0, 0.0], [6.003, 4.002, 0.0], [2.001, 8.004, 0.0], [2.001, 4.002, 0.0], [6.003, 6.003, 1.549], [6.003, 2.001, 1.549], [2.001, 6.003, 1.549], [2.001, 2.001, 1.549], [8.004, 6.003, 3.098], [0.0, 2.001, 3.098], [4.002, 6.003, 3.098], [4.002, 2.001, 3.098], [0.0, 0.0, 4.406], [0.0, 4.002, 4.406], [4.002, 8.004, 4.406], [4.002, 4.002, 4.406], [6.004, -0.033, 5.709], [6.003, 4.026, 5.71], [2.002, 7.97, 5.709], [2.001, 4.026, 5.71], [2.0, 1.996, 7.201], [6.002, 1.996, 7.201], [1.999, 5.999, 7.322], [6.0, 5.999, 7.321], [4.0, 1.991, 8.732], [-0.002, 1.991, 8.732], [4.0, 5.993, 8.901], [8.002, 5.993, 8.901], [4.0, 0.065, 10.124], [-0.003, 0.065, 10.123], [3.998, 3.916, 10.125], [8.0, 3.917, 10.125], [6.001, 0.262, 11.475], [6.0, 3.712, 11.475], [1.999, 0.262, 11.474], [1.998, 3.712, 11.475], [6.002, 1.989, 12.889], [2.0, 1.989, 12.889], [0.0, 5.988, 13.313], [4.003, 5.988, 13.313], [0.0, 0.688, 13.47], [4.002, 0.688, 13.47], [0.0, 3.286, 13.471], [4.002, 3.286, 13.471], [6.003, 7.342, 13.446], [2.001, 7.342, 13.446], [6.004, 4.635, 13.447], [2.002, 4.635, 13.447], [0.006, 4.644, 15.541], [4.008, 4.644, 15.541], [0.006, 7.332, 15.541], [4.008, 7.332, 15.541], [0.006, 1.986, 15.61], [4.008, 1.986, 15.61], [2.007, 0.675, 15.477], [6.009, 0.675, 15.477], [2.007, 3.298, 15.477], [6.009, 3.298, 15.477], [2.008, 5.989, 15.508], [6.01, 5.989, 15.508], [2.015, 4.655, 17.59], [6.017, 4.655, 17.59], [2.015, 7.322, 17.59], [6.017, 7.322, 17.59], [2.015, 1.986, 17.595], [6.017, 1.986, 17.595], [4.017, 3.327, 17.605], [0.015, 3.327, 17.605], [4.017, 5.989, 17.58], [0.015, 5.989, 17.58], [4.017, 0.647, 17.605], [0.015, 0.647, 17.605], [0.025, 4.656, 19.654], [4.027, 4.656, 19.654], [0.025, 7.321, 19.654], [4.027, 7.321, 19.654], [0.025, 1.987, 19.664], [4.027, 1.987, 19.664], [2.026, 3.319, 19.65], [6.028, 3.319, 19.65], [2.026, 5.989, 19.647], [6.028, 5.989, 19.647], [2.026, 0.656, 19.651], [6.028, 0.656, 19.65], [6.039, 4.652, 21.699], [2.037, 4.652, 21.699], [6.039, 7.326, 21.7], [2.037, 7.326, 21.7], [6.039, 1.987, 21.717], [2.037, 1.987, 21.717], [0.036, 3.323, 21.721], [4.038, 3.323, 21.721], [0.036, 5.99, 21.715], [4.038, 5.99, 21.715], [0.036, 0.652, 21.722], [4.038, 0.652, 21.722]]}, "structure_relaxed_in_r2scan": {"lattice_angstrom": [[8.004, 0.0, 0.0], [0.0, 8.004, 0.0], [-3.969, -2.021, 38.106]], "species": ["Ga", "Ga", "Ga", "Ga", "Ga", "Ga", "Co", "Co", "Co", "Co", "Co", "Co", "Co", "Co", "Co", "Co", "Ga", "Ga", "Ga", "Ga", "Co", "Co", "Ga", "Ga", "In", "In", "In", "In", "P", "P", "P", "P", "Ga", "Ga", "Ga", "Ga", "P", "P", "P", "P", "In", "In", "In", "In", "P", "P", "P", "P", "Ga", "Ga", "Ga", "Ga", "P", "P", "P", "P", "In", "In", "In", "In", "P", "P", "P", "P", "Ga", "Ga", "Ga", "Ga", "P", "P", "P", "P", "In", "In", "In", "In", "P", "P", "P", "P", "Ga", "Ga", "Ga", "Ga", "P", "P", "P", "P", "Co", "Co", "Ga", "Ga", "Ga", "Ga", "Ga", "Ga", "Co", "Co", "Co", "Co", "Co", "Co", "Co", "Co", "Co", "Co", "Ga", "Ga", "Ga", "Ga", "Ga", "Ga", "Co", "Co", "Co", "Co", "Co", "Co", "Ga", "Ga", "Ga", "Ga", "Ga", "Ga", "Co", "Co", "Co", "Co", "Co", "Co", "Ga", "Ga", "Ga", "Ga", "Ga", "Ga", "Co", "Co", "Co", "Co", "Co", "Co", "Ga", "Ga", "Ga", "Ga", "Ga", "Ga"], "cartesian_positions_angstrom": [[6.005, 0.01, -14.315], [1.998, 0.008, -14.284], [2.001, 2.683, -14.23], [5.999, 2.678, -14.22], [2.002, 5.343, -14.23], [6.0, 5.345, -14.221], [4.004, 6.686, -14.285], [-0.003, 6.68, -14.282], [4.003, 1.334, -14.276], [-0.003, 1.339, -14.284], [4.002, 4.013, -14.273], [-0.004, 4.012, -14.282], [6.001, 1.258, -12.247], [2.002, 1.317, -12.273], [6.006, 6.779, -12.246], [1.997, 6.713, -12.268], [3.999, 5.368, -12.165], [-0.006, 5.367, -12.161], [4.0, 2.664, -12.16], [-0.008, 2.66, -12.16], [1.989, 4.015, -12.093], [5.994, 4.018, -12.082], [0.032, 0.02, -11.914], [3.963, 0.011, -11.924], [6.002, 5.654, -9.91], [1.998, 2.326, -9.923], [6.007, 2.345, -9.912], [2.001, 5.684, -9.922], [4.001, 2.039, -8.351], [0.0, 5.969, -8.351], [0.001, 2.042, -8.346], [4.001, 5.968, -8.349], [-0.002, 0.003, -7.068], [-0.0, 4.005, -6.993], [4.003, 8.006, -7.068], [4.003, 4.003, -6.995], [6.002, 0.0, -5.74], [6.003, 4.003, -5.695], [2.0, 8.004, -5.742], [2.002, 4.003, -5.696], [6.003, 6.003, -4.164], [6.003, 2.001, -4.164], [2.001, 6.003, -4.164], [2.001, 2.001, -4.164], [8.004, 6.003, -2.616], [0.0, 2.001, -2.616], [4.002, 6.003, -2.616], [4.002, 2.001, -2.616], [0.0, 0.0, -1.308], [0.0, 4.002, -1.308], [4.002, 8.004, -1.308], [4.002, 4.002, -1.308], [6.003, 0.0, 0.0], [6.003, 4.002, 0.0], [2.001, 8.004, 0.0], [2.001, 4.002, 0.0], [6.003, 6.003, 1.549], [6.003, 2.001, 1.549], [2.001, 6.003, 1.549], [2.001, 2.001, 1.549], [8.004, 6.003, 3.098], [0.0, 2.001, 3.098], [4.002, 6.003, 3.098], [4.002, 2.001, 3.098], [0.0, 0.0, 4.406], [0.0, 4.002, 4.406], [4.002, 8.004, 4.406], [4.002, 4.002, 4.406], [6.004, -0.037, 5.718], [6.004, 4.036, 5.718], [2.002, 7.967, 5.718], [2.001, 4.036, 5.718], [2.003, 1.999, 7.196], [6.006, 1.999, 7.196], [2.003, 6.0, 7.34], [6.005, 6.0, 7.339], [4.005, 1.997, 8.725], [0.003, 1.996, 8.726], [4.005, 5.998, 8.927], [8.006, 5.997, 8.927], [4.006, 0.087, 10.132], [0.004, 0.086, 10.133], [4.007, 3.905, 10.134], [8.008, 3.904, 10.135], [6.007, 0.315, 11.501], [6.008, 3.67, 11.503], [2.006, 0.314, 11.499], [2.007, 3.671, 11.5], [5.999, 1.992, 12.989], [1.998, 1.993, 12.979], [-0.008, 5.992, 13.294], [3.996, 5.993, 13.295], [-0.003, 0.679, 13.448], [3.997, 0.679, 13.452], [-0.004, 3.306, 13.454], [3.997, 3.305, 13.454], [5.995, 7.352, 13.445], [1.996, 7.35, 13.444], [5.994, 4.637, 13.449], [1.991, 4.638, 13.445], [0.004, 4.658, 15.521], [4.004, 4.658, 15.52], [0.004, 7.326, 15.517], [4.005, 7.324, 15.524], [0.001, 1.988, 15.549], [4.008, 1.995, 15.552], [2.006, 0.672, 15.483], [6.005, 0.668, 15.486], [2.003, 3.309, 15.481], [6.006, 3.312, 15.484], [2.004, 5.993, 15.501], [6.006, 5.992, 15.502], [2.016, 4.662, 17.586], [6.018, 4.66, 17.592], [2.016, 7.326, 17.584], [6.015, 7.323, 17.59], [2.013, 1.986, 17.596], [6.019, 1.988, 17.595], [4.016, 3.324, 17.607], [0.015, 3.324, 17.606], [4.016, 5.992, 17.596], [0.015, 5.993, 17.594], [4.016, 0.656, 17.605], [0.013, 0.653, 17.606], [0.024, 4.653, 19.678], [4.023, 4.658, 19.676], [0.022, 7.324, 19.677], [4.023, 7.328, 19.677], [0.023, 1.992, 19.704], [4.032, 1.99, 19.697], [2.025, 3.319, 19.677], [6.027, 3.323, 19.68], [2.022, 5.992, 19.677], [6.026, 5.992, 19.682], [2.023, 0.66, 19.677], [6.028, 0.656, 19.679], [6.03, 4.654, 21.758], [2.03, 4.646, 21.749], [6.034, 7.335, 21.759], [2.03, 7.338, 21.748], [6.035, 1.987, 21.778], [2.034, 1.987, 21.782], [0.028, 3.327, 21.775], [4.033, 3.328, 21.768], [0.029, 5.993, 21.757], [4.03, 5.993, 21.758], [0.03, 0.652, 21.776], [4.033, 0.651, 21.769]]}}, {"contact_face": "(100)", "contact_strains_percent": [-0.8, -0.8], "area_angstrom2": 80.1, "formula": "Co50Ga70In26P46", "electron_barrier_eV": 0.95, "hole_barrier_eV": 0.78, "interface_energy_J_per_m2": 0.98, "rough_electron_barriers_at_the_semiconductors_upper_and_lower_faces_from_the_field_in_its_middle_eV": [1.02, 0.88], "k_mesh": [4, 4, 1], "largest_force_eV_per_angstrom": 0.144, "relaxation_settled": true, "thickest_mixed_layer_angstrom": 0.0, "contact_atoms": 99, "contact_atoms_over_3.6_angstrom_from_the_semiconductors": 68, "structure_from_the_learned_potential": {"lattice_angstrom": [[4.002, 8.004, 0.0], [-8.004, 4.002, 0.0], [0.148, 2.106, 41.339]], "species": ["Co", "Co", "Co", "Co", "Co", "Co", "Co", "Co", "Co", "Co", "Ga", "Ga", "Ga", "Ga", "Ga", "Ga", "Ga", "Ga", "Ga", "Ga", "Co", "Co", "Co", "Co", "Co", "Co", "Co", "Co", "Co", "Co", "P", "P", "P", "P", "P", "P", "Ga", "In", "In", "In", "In", "In", "P", "P", "P", "P", "P", "Ga", "Ga", "Ga", "Ga", "Ga", "P", "P", "P", "P", "P", "In", "In", "In", "In", "In", "P", "P", "P", "P", "P", "Ga", "Ga", "Ga", "Ga", "Ga", "P", "P", "P", "P", "P", "In", "In", "In", "In", "In", "P", "P", "P", "P", "P", "Ga", "Ga", "Ga", "Ga", "Ga", "P", "P", "P", "P", "P", "In", "In", "In", "In", "In", "P", "P", "P", "P", "P", "Ga", "Ga", "Ga", "Ga", "Ga", "P", "P", "P", "P", "P", "In", "In", "In", "In", "In", "In", "Ga", "Ga", "Ga", "Ga", "Ga", "Ga", "Ga", "Ga", "Ga", "Co", "Co", "Co", "Co", "Co", "Co", "Co", "Co", "Co", "Co", "Ga", "Ga", "Ga", "Ga", "Ga", "Ga", "Ga", "Ga", "Ga", "Ga", "Co", "Co", "Co", "Co", "Co", "Co", "Co", "Co", "Co", "Co", "Ga", "Ga", "Ga", "Ga", "Ga", "Ga", "Ga", "Ga", "Ga", "Ga", "Co", "Co", "Co", "Co", "Co", "Co", "Co", "Co", "Co", "Co", "Ga", "Ga", "Ga", "Ga", "Ga", "Ga", "Ga", "Ga", "Ga", "Ga"], "cartesian_positions_angstrom": [[-1.99, 6.004, -15.782], [-4.769, 6.392, -15.783], [0.79, 5.616, -15.781], [4.013, 8.005, -15.762], [0.413, 2.803, -15.763], [-4.391, 9.205, -15.761], [1.196, 8.434, -15.743], [-5.177, 3.574, -15.744], [-2.399, 3.189, -15.727], [-1.58, 8.818, -15.726], [-6.345, 5.189, -14.385], [2.367, 6.82, -14.384], [-3.189, 7.564, -14.342], [2.012, 4.003, -14.341], [-0.79, 4.443, -14.341], [-3.577, 4.783, -14.318], [-0.402, 7.226, -14.316], [-2.776, 10.401, -14.257], [-1.202, 1.609, -14.256], [0.012, 10.006, -14.16], [-4.471, 9.201, -12.928], [4.017, 8.006, -12.928], [0.496, 2.808, -12.926], [-2.31, 3.29, -12.768], [-1.67, 8.721, -12.765], [-4.698, 6.266, -12.704], [0.722, 5.741, -12.704], [-5.266, 3.65, -12.682], [1.293, 8.357, -12.679], [-1.987, 6.006, -12.601], [-6.573, 5.15, -11.71], [2.6, 6.859, -11.71], [-3.313, 7.772, -11.632], [-0.666, 4.241, -11.637], [-3.622, 4.6, -11.6], [-0.357, 7.415, -11.601], [2.017, 4.004, -11.423], [-2.152, 1.863, -10.447], [-1.839, 10.139, -10.443], [-2.006, 6.004, -9.843], [-6.079, 6.231, -9.417], [2.079, 5.782, -9.42], [-3.998, 2.006, -8.551], [-0.313, 1.994, -8.387], [-3.687, 10.024, -8.388], [-3.94, 6.011, -8.182], [-0.062, 6.005, -8.19], [-4.016, 3.912, -7.064], [-3.899, 8.067, -6.975], [0.003, 0.006, -7.073], [-0.1, 3.951, -6.976], [0.018, 8.103, -7.067], [-6.01, 4.003, -5.737], [2.003, 4.002, -5.754], [2.012, 8.002, -5.739], [-2.067, 3.985, -5.681], [-1.929, 8.021, -5.683], [-2.001, 10.005, -4.164], [-6.003, 6.003, -4.164], [2.001, 6.003, -4.164], [-2.001, 2.001, -4.164], [-2.001, 6.003, -4.164], [0.0, 10.005, -2.616], [-4.002, 6.003, -2.616], [-4.002, 10.005, -2.616], [0.0, 2.001, -2.616], [0.0, 6.003, -2.616], [-4.002, 4.002, -1.308], [-4.002, 8.004, -1.308], [0.0, 0.0, -1.308], [0.0, 4.002, -1.308], [0.0, 8.004, -1.308], [-6.003, 4.002, 0.0], [2.001, 4.002, 0.0], [2.001, 8.004, 0.0], [-2.001, 4.002, 0.0], [-2.001, 8.004, 0.0], [-2.001, 10.005, 1.549], [-6.003, 6.003, 1.549], [2.001, 6.003, 1.549], [-2.001, 2.001, 1.549], [-2.001, 6.003, 1.549], [0.0, 10.005, 3.098], [-4.002, 6.003, 3.098], [-4.002, 10.005, 3.098], [0.0, 2.001, 3.098], [0.0, 6.003, 3.098], [-4.002, 4.002, 4.406], [-4.002, 8.004, 4.406], [0.0, 0.0, 4.406], [0.0, 4.002, 4.406], [0.0, 8.004, 4.406], [-6.006, 4.005, 5.708], [2.004, 3.996, 5.715], [2.0, 7.99, 5.713], [-1.999, 3.998, 5.705], [-2.002, 8.005, 5.716], [-1.994, 1.995, 7.248], [-2.008, 5.997, 7.256], [-2.013, 10.014, 7.26], [-6.003, 6.0, 7.269], [1.995, 5.992, 7.273], [-3.997, 2.035, 8.783], [-0.016, 5.954, 8.811], [-0.004, 1.963, 8.822], [-4.002, 6.012, 8.823], [-4.006, 10.017, 8.832], [-0.004, 8.01, 10.025], [-4.008, 8.02, 10.13], [-3.992, 4.02, 10.132], [-0.032, 3.939, 10.139], [-7.991, 3.993, 10.178], [-1.959, 8.028, 11.358], [1.942, 8.013, 11.389], [1.972, 3.959, 11.439], [-5.947, 3.991, 11.496], [-2.027, 3.952, 11.508], [1.671, 6.013, 12.913], [-1.747, 6.048, 12.932], [-1.731, 9.943, 13.036], [-2.364, 1.922, 13.092], [-5.913, 5.994, 13.107], [-3.518, 6.857, 15.095], [-3.039, 9.76, 15.405], [-0.208, 9.359, 15.44], [-0.598, 6.474, 15.442], [2.185, 6.11, 15.466], [-1.399, 0.964, 15.473], [-6.637, 4.55, 15.524], [-6.311, 7.279, 15.577], [-1.049, 3.663, 15.602], [-3.852, 4.085, 15.655], [0.96, 7.722, 16.905], [-1.828, 8.116, 16.898], [-4.64, 8.518, 16.925], [-4.241, 11.323, 16.935], [0.557, 4.919, 16.986], [-5.452, 2.902, 17.012], [-2.223, 5.295, 17.017], [-2.653, 2.492, 17.072], [0.151, 2.096, 17.089], [-5.054, 5.703, 17.084], [-3.424, 6.928, 18.377], [-3.047, 9.698, 18.382], [2.164, 6.115, 18.387], [-0.639, 6.528, 18.396], [-0.26, 9.288, 18.411], [-1.456, 0.881, 18.428], [-6.234, 7.326, 18.438], [-6.648, 4.492, 18.445], [-1.043, 3.715, 18.458], [-3.843, 4.107, 18.466], [0.955, 7.703, 19.861], [0.564, 4.918, 19.87], [0.157, 2.103, 19.896], [-4.248, 11.3, 19.863], [-1.846, 8.107, 19.862], [-2.239, 5.321, 19.882], [-2.649, 2.498, 19.893], [-4.635, 8.516, 19.854], [-5.037, 5.716, 19.893], [-5.452, 2.894, 19.881], [-1.443, 0.901, 21.296], [2.162, 6.108, 21.29], [-6.242, 7.314, 21.295], [-6.646, 4.506, 21.298], [-0.244, 9.306, 21.293], [-0.641, 6.511, 21.292], [-1.041, 3.71, 21.299], [-3.045, 9.709, 21.29], [-3.443, 6.914, 21.289], [-3.844, 4.108, 21.299], [0.958, 7.71, 22.718], [0.56, 4.908, 22.724], [0.159, 2.106, 22.73], [-4.244, 11.311, 22.724], [-1.843, 8.11, 22.712], [-2.242, 5.306, 22.725], [-2.644, 2.511, 22.725], [-4.642, 8.509, 22.716], [-5.043, 5.705, 22.725], [-5.445, 2.91, 22.725], [-1.447, 0.913, 24.15], [2.161, 6.11, 24.151], [-6.239, 7.304, 24.149], [-6.643, 4.506, 24.169], [-0.246, 9.323, 24.147], [-0.648, 6.502, 24.147], [-1.043, 3.711, 24.169], [-3.035, 9.719, 24.147], [-3.438, 6.897, 24.146], [-3.843, 4.108, 24.17]]}, "structure_relaxed_in_r2scan": {"lattice_angstrom": [[4.002, 8.004, 0.0], [-8.004, 4.002, 0.0], [0.142, 2.112, 41.36]], "species": ["Co", "Co", "Co", "Co", "Co", "Co", "Co", "Co", "Co", "Co", "Ga", "Ga", "Ga", "Ga", "Ga", "Ga", "Ga", "Ga", "Ga", "Ga", "Co", "Co", "Co", "Co", "Co", "Co", "Co", "Co", "Co", "Co", "P", "P", "P", "P", "P", "P", "Ga", "In", "In", "In", "In", "In", "P", "P", "P", "P", "P", "Ga", "Ga", "Ga", "Ga", "Ga", "P", "P", "P", "P", "P", "In", "In", "In", "In", "In", "P", "P", "P", "P", "P", "Ga", "Ga", "Ga", "Ga", "Ga", "P", "P", "P", "P", "P", "In", "In", "In", "In", "In", "P", "P", "P", "P", "P", "Ga", "Ga", "Ga", "Ga", "Ga", "P", "P", "P", "P", "P", "In", "In", "In", "In", "In", "P", "P", "P", "P", "P", "Ga", "Ga", "Ga", "Ga", "Ga", "P", "P", "P", "P", "P", "In", "In", "In", "In", "In", "In", "Ga", "Ga", "Ga", "Ga", "Ga", "Ga", "Ga", "Ga", "Ga", "Co", "Co", "Co", "Co", "Co", "Co", "Co", "Co", "Co", "Co", "Ga", "Ga", "Ga", "Ga", "Ga", "Ga", "Ga", "Ga", "Ga", "Ga", "Co", "Co", "Co", "Co", "Co", "Co", "Co", "Co", "Co", "Co", "Ga", "Ga", "Ga", "Ga", "Ga", "Ga", "Ga", "Ga", "Ga", "Ga", "Co", "Co", "Co", "Co", "Co", "Co", "Co", "Co", "Co", "Co", "Ga", "Ga", "Ga", "Ga", "Ga", "Ga", "Ga", "Ga", "Ga", "Ga"], "cartesian_positions_angstrom": [[-1.993, 6.004, -15.747], [-4.768, 6.39, -15.759], [0.783, 5.618, -15.758], [4.011, 8.006, -15.789], [0.411, 2.802, -15.765], [-4.396, 9.208, -15.762], [1.189, 8.435, -15.748], [-5.174, 3.576, -15.748], [-2.406, 3.182, -15.722], [-1.579, 8.826, -15.722], [-6.356, 5.182, -14.399], [2.371, 6.828, -14.399], [-3.193, 7.586, -14.336], [2.011, 4.004, -14.337], [-0.793, 4.423, -14.336], [-3.575, 4.775, -14.318], [-0.411, 7.234, -14.319], [-2.789, 10.413, -14.296], [-1.196, 1.596, -14.296], [0.007, 10.007, -14.192], [-4.457, 9.256, -12.9], [4.009, 8.006, -12.929], [0.474, 2.756, -12.904], [-2.312, 3.196, -12.742], [-1.675, 8.811, -12.743], [-4.744, 6.24, -12.678], [0.759, 5.766, -12.679], [-5.27, 3.582, -12.679], [1.281, 8.427, -12.681], [-1.994, 6.002, -12.558], [-6.555, 5.116, -11.741], [2.568, 6.895, -11.74], [-3.326, 7.768, -11.692], [-0.661, 4.239, -11.692], [-3.622, 4.548, -11.648], [-0.366, 7.458, -11.649], [2.009, 4.003, -11.45], [-2.141, 1.859, -10.414], [-1.853, 10.149, -10.416], [-2.0, 6.006, -9.858], [-6.049, 6.206, -9.451], [2.051, 5.803, -9.452], [-3.999, 2.001, -8.528], [-0.282, 1.991, -8.401], [-3.716, 10.016, -8.402], [-3.926, 6.007, -8.195], [-0.073, 6.0, -8.197], [-4.013, 3.913, -7.059], [-3.911, 8.065, -6.983], [0.002, 0.0, -7.075], [-0.088, 3.943, -6.983], [0.015, 8.094, -7.059], [-6.011, 4.006, -5.738], [2.002, 4.002, -5.753], [2.012, 8.0, -5.738], [-2.058, 3.986, -5.685], [-1.941, 8.02, -5.685], [-2.001, 10.005, -4.164], [-6.003, 6.003, -4.164], [2.001, 6.003, -4.164], [-2.001, 2.001, -4.164], [-2.001, 6.003, -4.164], [0.0, 10.005, -2.616], [-4.002, 6.003, -2.616], [-4.002, 10.005, -2.616], [0.0, 2.001, -2.616], [0.0, 6.003, -2.616], [-4.002, 4.002, -1.308], [-4.002, 8.004, -1.308], [0.0, 0.0, -1.308], [0.0, 4.002, -1.308], [0.0, 8.004, -1.308], [-6.003, 4.002, 0.0], [2.001, 4.002, 0.0], [2.001, 8.004, 0.0], [-2.001, 4.002, 0.0], [-2.001, 8.004, 0.0], [-2.001, 10.005, 1.549], [-6.003, 6.003, 1.549], [2.001, 6.003, 1.549], [-2.001, 2.001, 1.549], [-2.001, 6.003, 1.549], [0.0, 10.005, 3.098], [-4.002, 6.003, 3.098], [-4.002, 10.005, 3.098], [0.0, 2.001, 3.098], [0.0, 6.003, 3.098], [-4.002, 4.002, 4.406], [-4.002, 8.004, 4.406], [0.0, 0.0, 4.406], [0.0, 4.002, 4.406], [0.0, 8.004, 4.406], [-6.005, 4.008, 5.707], [2.006, 3.994, 5.714], [1.999, 7.993, 5.714], [-1.999, 3.996, 5.702], [-2.0, 8.006, 5.714], [-1.99, 1.996, 7.257], [-2.005, 5.993, 7.254], [-1.997, 10.016, 7.26], [-5.996, 5.999, 7.275], [2.002, 5.991, 7.273], [-3.99, 2.039, 8.792], [-0.013, 5.947, 8.803], [0.004, 1.971, 8.823], [-3.992, 5.997, 8.822], [-3.993, 10.016, 8.82], [-0.001, 8.0, 10.014], [-3.992, 8.01, 10.106], [-3.981, 4.016, 10.165], [-0.028, 3.946, 10.149], [-7.972, 3.993, 10.161], [-1.958, 8.025, 11.337], [1.958, 8.009, 11.351], [1.996, 3.969, 11.416], [-5.954, 3.99, 11.514], [-2.009, 3.952, 11.537], [1.848, 6.018, 12.902], [-1.728, 6.074, 12.934], [-1.799, 9.922, 13.036], [-2.28, 1.877, 13.085], [-5.93, 6.024, 13.092], [-3.526, 6.87, 15.1], [-3.047, 9.763, 15.418], [-0.226, 9.376, 15.428], [-0.614, 6.489, 15.427], [2.17, 6.123, 15.466], [-1.408, 0.998, 15.491], [-6.642, 4.585, 15.6], [-6.323, 7.252, 15.6], [-1.057, 3.666, 15.702], [-3.863, 4.103, 15.724], [0.946, 7.749, 16.873], [-1.83, 8.117, 16.893], [-4.656, 8.505, 16.895], [-4.249, 11.349, 16.899], [0.55, 4.924, 16.963], [-5.462, 2.914, 17.015], [-2.236, 5.313, 17.028], [-2.668, 2.498, 17.092], [0.141, 2.107, 17.132], [-5.056, 5.71, 17.122], [-3.43, 6.956, 18.371], [-3.07, 9.701, 18.359], [2.161, 6.127, 18.359], [-0.635, 6.545, 18.379], [-0.275, 9.282, 18.398], [-1.466, 0.871, 18.421], [-6.244, 7.351, 18.439], [-6.662, 4.489, 18.453], [-1.05, 3.733, 18.469], [-3.85, 4.111, 18.475], [0.954, 7.706, 19.863], [0.551, 4.935, 19.864], [0.149, 2.109, 19.896], [-4.252, 11.302, 19.862], [-1.858, 8.119, 19.867], [-2.249, 5.34, 19.863], [-2.655, 2.5, 19.875], [-4.651, 8.528, 19.858], [-5.048, 5.728, 19.878], [-5.461, 2.895, 19.862], [-1.452, 0.903, 21.306], [2.153, 6.116, 21.302], [-6.252, 7.326, 21.305], [-6.652, 4.509, 21.305], [-0.251, 9.31, 21.298], [-0.652, 6.522, 21.301], [-1.051, 3.721, 21.304], [-3.053, 9.714, 21.3], [-3.453, 6.924, 21.296], [-3.851, 4.114, 21.3], [0.944, 7.712, 22.739], [0.554, 4.92, 22.734], [0.15, 2.114, 22.733], [-4.255, 11.315, 22.735], [-1.851, 8.117, 22.738], [-2.248, 5.316, 22.715], [-2.654, 2.513, 22.715], [-4.646, 8.52, 22.737], [-5.049, 5.715, 22.714], [-5.455, 2.912, 22.716], [-1.462, 0.918, 24.157], [2.152, 6.116, 24.175], [-6.241, 7.31, 24.156], [-6.646, 4.51, 24.17], [-0.257, 9.332, 24.163], [-0.663, 6.508, 24.17], [-1.058, 3.72, 24.168], [-3.039, 9.726, 24.171], [-3.444, 6.901, 24.162], [-3.852, 4.115, 24.166]]}}], "notes_on_the_results": {"notes": ["the search could add or remove atoms at the chemical potentials given, as if from a reservoir, and the interface energy includes what that gained; had the two crystals been their only source, with pure elements left over or the alloy's proportions shifted, the same cells would give 0.77 J/m², or less if those elements reacted in turn", "along (001) this ordered alloy is a stack of pure planes, and the search tried only three of each face's four endings, so which parent compound's layer meets the contact, and a surplus of up to a plane, may come from that limit or from only a slight preference"]}, "run_times": ["structure search with the learned potential PET-MAD, 6 runs (109 to 192 atoms): 512 to 1,249 s each on 16 vCPUs (AMD EPYC).", "r²SCAN relaxation in our DFT code, 2 runs (140 to 148 atoms): 582 to 2,090 s each on 16 vCPUs (Intel Xeon).", "r²SCAN single point in our DFT code (140 atoms): 3,785 s on 60 vCPUs (AMD EPYC).", "r²SCAN single point in our DFT code, 2 runs (148 to 192 atoms): 1,120 to 2,366 s each on 60 vCPUs (Intel Xeon).", "r²SCAN relaxation in our DFT code (192 atoms): 1,322 s on 60 vCPUs (Intel Xeon)."]}